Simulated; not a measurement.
{"formula": "K5HF4", "space_group": "R-3m", "property": "refractive index and optical absorption", "method": {"name": "r²SCAN by independent particles, moved to HSE06's gap, without excitons, local fields, phonons or spin–orbit coupling", "program": "dft", "known_error": "In our tests on 54 crystals with direct gaps over 1.2 eV, it missed the refractive index measured below the gap by 3% on average, while Abbe numbers were about a quarter too high, and absorption near the edge was often only half the measured."}, "notes": ["The onsets rest on HSE06's gap, which is too narrow in such halides, and leave out excitons, which lower a real edge and so take back part of that error. In our tests on five, that gap lay from 1.5 eV under the measured edge of absorption to 0.3 above it.", "Coordinates of k are in the reciprocal axes of the conventional cell.", "The remaining notes are on the crystal's structure and ground state.", "The gap in r²SCAN is typically 20 to 30% too narrow, by our tests."], "structure": {"cell": {"a": 3.799, "c": 46.507}, "sites": [["K", "3a", 0, 0, 0], ["K", "6c", 0, 0, 0.2026], ["K", "6c", 0, 0, 0.3986], ["H", "3b", 0, 0, 0.5], ["F", "6c", 0, 0, 0.098], ["F", "6c", 0, 0, 0.3007]], "relaxed_in": "r²SCAN", "starting_structure": "a calculated one from the Open Quantum Materials Database"}, "values": {"refractive_index_at_long_wavelengths": 1.44, "electronic_permittivity": 2.07, "refractive_index_at_589_nm": 1.45, "birefringence_at_long_wavelengths": 0.001, "birefringence_at_589_nm": 0.001, "abbe_number": 50, "onset_of_direct_absorption_at_1_per_μm_eV": 5.82, "onset_above_band_gap_eV": 1.17, "onset_of_direct_absorption_at_10_per_μm_eV": 5.99, "direct_absorption_at_589_nm_per_μm": 0, "efficiency_of_an_ideal_solar_cell_0.5_μm_thick_by_direct_absorption_percent": 0.0}, "ground_state": {"method": "r²SCAN", "program": "dft", "energy_above_hull_meV_per_atom": 3, "magnetic_order": "none"}, "notes_on_the_results": {"notes": ["Every transition is moved up by 0.85 eV, which makes the least direct gap 5.78 eV, as in HSE06. The band gap in HSE06 is 4.64 eV, and without phonons nothing is absorbed between the two.", "The transition across r²SCAN's least direct gap, at the zone-boundary point k = (0, 0, 1.5), is weak: its Kane energy 2|p|²/m is 0.94 eV, as a mean over polarisations (0.00 across c and 2.8 along c). The first transition at that point whose mean Kane energy is 1 eV or more lies 2.05 eV higher.", "Some polarisation reaches 1 per μm at 5.78 eV, and at 5.95 eV all of them do, a spread of 0.17 eV. By axis, it is first reached at 5.95 eV across c and 5.78 eV along c.", "Up to 13 eV, the mean ε₂, smoothed by 0.1 eV, has peaks of 1.4 at 6.4 eV, 0.80 at 7.4 eV and 1.4 at 11.5 eV."]}, "run_times": {"this_property": ["HSE06 single point with band energies (10 atoms, 25 k-points, bands at 4 k-points): 9 s on 16 vCPUs (AMD EPYC).", "r²SCAN single point with independent-particle optics (10 atoms, 121 k-points, 76 bands, k·p interpolation between the k-points): 30 s on 4 vCPUs (AMD EPYC).", "r²SCAN single point with independent-particle optics (10 atoms, 121 k-points, 1 k-point for the optics, 23 empty bands): 12 s on 4 vCPUs (AMD EPYC).", "Together these used 5.2 vCPU-minutes."]}}